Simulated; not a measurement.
{"formula": "Ca2TeSe", "space_group": "R-3m", "property": "phonon spectrum", "method": {"name": "harmonic phonons by finite displacements in r²SCAN+rVV10", "program": "The DFT code for the forces and phonopy 4.13 for the interpolation, with our own scripts for the force constants and sums", "known_error": "In our tests of r²SCAN on insulators without moments, the highest optical frequency at Γ, without any longitudinal shift, was typically 1.3% from the measured one (91 crystals) and the entropy at 298 K 1.2% (62), with nine in ten within about 6 and 4%, but one soft polar mode was 30% too low."}, "notes": ["The force constants are from frozen waves at 8 distinct wavevectors, on a superlattice that is at least 17 Å across.", "The LO–TO splitting is from Born charges and ε∞ found by perturbation theory with r²SCAN.", "The optical frequencies at Γ are without the shift of the longitudinal modes.", "The sums over the modes are given whether or not the crystal survives to each temperature, and leave out anharmonicity and thermal expansion.", "An instability between the calculated wavevectors could be missed, as could a weak one to a uniform strain.", "The Debye temperature is that of a Debye spectrum with the same mean frequency, and can lie far from the usual one, which rests on the sound waves.", "The dispersion's lines are in the reciprocal axes of the conventional cell, and run from Γ up to the wave that doubles the primitive cell. A point with * is interpolated, which is least sure for the lowest branches, and can make a real mode imaginary. At ζ = 0 the longitudinal modes have their shift for that direction.", "Wavevectors q are in the reciprocal axes of the conventional cell.", "The values leave out spin–orbit coupling.", "The remaining notes are on the crystal's structure and ground state.", "The gap in r²SCAN+rVV10 is typically 20 to 30% too narrow, by our tests.", "With spin–orbit coupling a gap in r²SCAN+rVV10 is usually too narrow, so it needn't be nearer the real one than the gap without."], "structure": {"cell": {"a": 4.328, "c": 21.281}, "sites": [["Ca", "6c", 0, 0, 0.2445], ["Te", "3a", 0, 0, 0], ["Se", "3b", 0, 0, 0.5]], "relaxed_in": "r²SCAN+rVV10", "starting_structure": "a calculated one from the Alexandria database"}, "values": {"has_imaginary_modes": false, "highest_frequency_cm-1": 246, "optical_frequencies_at_gamma_cm-1": [105, 105, 138, 151, 151, 172, 172, 174, 242], "highest_longitudinal_frequency_at_gamma_cm-1": 246, "frequencies_at_zone_boundary_cm-1": {"q = (0, 0, 3/2)": [62, 62, 74, 74, 88, 104, 164, 164, 166, 166, 244, 244], "q = (0, 1/2, 1)": [69, 69, 94, 109, 115, 143, 150, 152, 177, 178, 187, 242], "q = (1/2, 0, 1/2)": [75, 92, 99, 100, 116, 133, 164, 167, 171, 175, 199, 211]}, "dispersion_cm-1": {"(ζ, 0, 0)": {"ζ = 0": [0, 0, 0, 105, 105, 138, 151, 151, 172, 174, 242, 243], "ζ = 3/8*": [72, 87, 93, 98, 114, 129, 160, 165, 168, 184, 191, 231], "ζ = 3/4": [54, 54, 78, 107, 121, 130, 150, 175, 175, 181, 198, 216], "ζ = 9/8*": [45, 60, 78, 81, 95, 122, 159, 162, 166, 178, 229, 239], "ζ = 3/2": [69, 69, 94, 109, 115, 143, 150, 152, 177, 178, 187, 242]}, "(ζ, ζ, 0)": {"ζ = 0": [0, 0, 0, 105, 105, 138, 151, 151, 172, 174, 242, 243], "ζ = 1/6*": [58, 77, 91, 101, 113, 122, 158, 164, 176, 181, 199, 232], "ζ = 1/4": [77, 87, 89, 112, 122, 134, 151, 174, 178, 184, 184, 214], "ζ = 1/3*": [86, 89, 94, 111, 128, 132, 160, 165, 176, 183, 195, 202], "ζ = 1/2": [69, 69, 94, 109, 115, 143, 150, 152, 177, 178, 187, 242]}, "(0, 0, ζ)": {"ζ = 0": [0, 0, 0, 105, 105, 138, 151, 151, 172, 172, 242, 246], "ζ = 3/8*": [18, 18, 26, 102, 102, 135, 153, 153, 172, 172, 242, 246], "ζ = 3/4*": [36, 36, 51, 94, 94, 127, 157, 157, 170, 170, 243, 246], "ζ = 9/8*": [52, 52, 73, 83, 83, 115, 161, 161, 168, 168, 244, 245], "ζ = 3/2": [62, 62, 74, 74, 88, 104, 164, 164, 166, 166, 244, 244]}}, "density_of_states": {"bin_width_cm-1": 20, "percent_of_modes": [0, 1, 3, 11, 13, 12, 10, 7, 23, 9, 5, 5, 1]}, "mean_frequency_cm-1": 139, "mean_frequency_by_element_cm-1": {"Ca": 168, "Te": 99, "Se": 122}, "debye_temperature_of_the_mean_frequency_K": 267, "widest_gap_cm-1": 7, "branch_groups": [{"branches": 6, "range_cm-1": [0, 143], "kinetic_energy_percent": {"Te": 43, "Se": 41, "Ca": 16}}, {"branches": 6, "range_cm-1": [150, 246], "kinetic_energy_percent": {"Ca": 84}}], "zero_point_energy_meV_per_atom": 25.9, "vibrational_free_energy_meV_per_atom": {"50 K": 25, "100 K": 21, "200 K": -1, "298 K": -35, "600 K": -181, "1000 K": -434}, "vibrational_entropy_J_per_K_mol_atoms": {"50 K": 4.2, "100 K": 13.5, "200 K": 27.9, "298 K": 37.2, "600 K": 54.3, "1000 K": 66.9}, "isochoric_heat_capacity_J_per_K_mol_atoms": {"50 K": 8.9, "100 K": 17.8, "200 K": 22.8, "298 K": 23.9, "600 K": 24.7, "1000 K": 24.8}, "isochoric_specific_heat_at_298_K_J_per_g_K": 0.334, "mean_on_site_force_constant_N_per_m": {"Ca": 71, "Te": 85, "Se": 75}, "rms_displacement_along_one_axis_at_298_K_Å": {"Ca": 0.102, "Te": 0.094, "Se": 0.095}, "rms_displacement_along_one_axis_at_0_K_Å": {"Ca": 0.053, "Te": 0.039, "Se": 0.044}, "rms_displacement_by_axis_at_298_K_Å": {"Ca": {"c": 0.101, "perpendicular to c": 0.102}, "Te": {"c": 0.093, "perpendicular to c": 0.095}, "Se": {"c": 0.095, "perpendicular to c": 0.094}}}, "ground_state": {"method": "r²SCAN+rVV10", "program": "dft", "energy_above_hull_meV_per_atom": 21, "magnetic_order": "none"}, "notes_on_the_results": {"notes": ["The zone's boundary is listed only where a wave doubles the cell. The softest mode there has 81% of its kinetic energy on Te and 19% on Ca, and moves the atoms mostly perpendicular to c. Te moves furthest."]}, "run_times": {"this_property": ["r²SCAN+rVV10 single point, 7 runs (4 atoms, 256 k-points): 9 to 20 s each on 4 vCPUs (AMD EPYC), summing to 1.9 min.", "r²SCAN+rVV10 single point, 27 runs: from 8 s (8 atoms, 128 k-points) to 19 s (16 atoms, 64 k-points) on 16 vCPUs (AMD EPYC), summing to 6.2 min.", "r²SCAN DFPT permittivity and Born charges with their ground state (4 atoms, 196 k-points, further k-points of its own for the field's response): 25 s on 4 vCPUs (AMD EPYC).", "phonopy, phonon spectrum and thermal properties from given force constants (4 atoms): 2 s on 4 vCPUs (AMD EPYC).", "phonopy, phonon density of states from given force constants (4 atoms): 2 s on 4 vCPUs (AMD EPYC).", "phonopy, phonon dispersion from given force constants (4 atoms): 1 s on 4 vCPUs (AMD EPYC).", "Together these used 1.8 vCPU-hours."]}}